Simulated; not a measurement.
{"reaction": "AlMe(OMe)2 → AlMe(OMe) + OMe", "what": "Loss of OMe from dimethoxo(methyl)aluminium as a radical, in the gas", "ligands": {"Me": "methyl", "OMe": "methoxo"}, "about": "Each species is calculated as one uncharged molecule in vacuum, in its lowest form found, whatever its form in a real solid, liquid or vapour. Molecules are chosen to fill series, and some have never been made.", "series": ["Loss of OMe from MMe(OMe)2 as a radical, in the gas", "Loss of X from AlMeX2 as a radical, in the gas", "Loss of OMe from Al(OMe)ₙMe₃₋ₙ as a radical, in the gas"], "method": {"program": "The DFT code, in Gaussian basis sets, with all electrons and scalar relativity (X2C).", "structures": "Shapes, conformers and spins were searched with the learned potential OrbMol-v2. The lowest few of each spin were then relaxed in PBE0-D3(BJ), which also gave the harmonic vibrations. That used x2c-TZVPPall on C and H, and the energies' basis on other atoms.", "energies": "Single points on those structures, each with a search for lower electronic states, in x2c-TZVPPall (quadruple zeta from K on) with added diffuse functions, and with no counterpoise correction. Open shells are unrestricted, and so is a singlet where that lowers it. Each species has the spin that is lowest in ωB97M-V, which is the main method. ωB97M(2) is a double hybrid.", "CCSD(T)": "On restricted Hartree–Fock orbitals, in x2c-TZVPPall, plus MP2's change on going to x2c-QZVPPall with added diffuse functions. Hf to Hg instead have cc-pwCVTZ-PP and cc-pwCVQZ-PP, with core potentials. The valence is correlated, with any shells just under it, and the rest is frozen. It isn't extrapolated to a complete basis.", "thermal_terms": "An ideal gas at 1 bar, of rigid rotors with PBE0-D3(BJ)'s unscaled harmonic vibrations. The entropy of modes under about 100 cm⁻¹ is damped by Grimme's formula. Only one conformer counts, so entropies and free energies of floppy molecules are rough. All the methods share these terms, and the spin–orbit shift.", "charges_and_bond_orders": "Intrinsic charges and spin populations come from the DFT code's own form of intrinsic atomic orbitals, and bond orders are Wiberg–Mayer indices in similar orbitals.", "spin_orbit_coupling": "Only degenerate radicals' first-order lowering is counted, from their PBE0 orbitals, or for a free atom from the DFT code's built-in PBE atom."}, "check_against_measurements": "This reaction counts as unchecked, as the check had too few cases like it. On 36 measured main-group bond enthalpies (nearly all to H, halogens or alkyls, and none of them to Ga or In), ωB97M-V is off by a mean of 10 kJ/mol (3.1%), and passes the marks that were set beforehand.", "check_of_the_search": "Of 139 random reactions that were searched again, with 2.5 times the effort and other random starts, 0 of 263 species and 2 of 32 saddles came out over 4 kJ/mol lower. The largest fall in a barrier was 41 kJ/mol (13%). The reaction enthalpies moved by a mean of 0.1 kJ/mol (0.04%). That leaves out 1 whose repeat hadn't ended.", "products_less_reactants": {"enthalpy_at_298_K_kJ_per_mol": {"ωB97M-V": 481.1, "PBE0-D3(BJ)": 448.5, "r²SCAN-D4": 448.1, "ωB97M(2)": 480.0, "CCSD(T)": 485.6}, "agreement": "The 5 values agree on its sign. They span 38 kJ/mol, or 8% of ωB97M-V's.", "its_parts_kJ_per_mol": {"ωB97M-V electronic energy": 497.6, "spin–orbit shift": -0.8, "PBE0-D3(BJ) zero-point energy": -17.8, "heating to 298 K": 2.1}, "PBE0-D3(BJ)_entropy_at_298_K_J_per_mol_K": 163, "ωB97M-V_Gibbs_energy_at_1_bar_kJ_per_mol": {"298 K": 433, "500 K": 398, "700 K": 363}, "D3(BJ)_dispersion's_part_of_PBE0's_value_kJ_per_mol": 5.4}, "the_broken_bond_in_PBE0-D3(BJ)": {"ligand": "OMe", "distances_Å": {"Al–O": 1.69}, "bond_order": 0.78, "relaxed_force_constant_N_per_m": 388, "ligand's_intrinsic_charge_e": -0.51, "ligand's_Bader_charge_e": -0.85, "electronic_energy_to_part_the_unrelaxed_fragments_kJ_per_mol": 471, "their_relaxation_afterwards_kJ_per_mol": {"the rest": -2, "the ligand": -5}}, "ceilings_on_the_rate": {"method": "A rough ceiling, as no path was searched: the equilibrium constant, times the rate at which the two products would rejoin if every collision of hard spheres 5 Å across did so, and at most kT/h. A barrier to rejoining, a change of spin or the need to line up makes the real rate lower, perhaps by powers of ten. It's the forward rate alone, in the high-pressure limit, so a small molecule at a reactor's pressure can be far slower, and a surface far faster. The rates aren't checked against measurements, and an error of 10 kJ/mol changes one 8-fold at 300 °C. The methods share their entropies, whose error can be tenfold too, and isn't in the spread.", "200 °C": {"log10_of_the_rate_per_s": {"ωB97M-V": -34.5, "PBE0-D3(BJ)": -30.9, "r²SCAN-D4": -30.9, "ωB97M(2)": -34.4, "CCSD(T)": -35.0}, "spread_across_methods_in_powers_of_ten": 4.1, "in_ωB97M-V": {"set_by": "the products' parting", "ΔH_kJ_per_mol": 480, "log10_of_the_prefactor_of_exp(−ΔH/RT)_per_s": 18.5}}, "300 °C": {"log10_of_the_rate_per_s": {"ωB97M-V": -25.2, "PBE0-D3(BJ)": -22.3, "r²SCAN-D4": -22.2, "ωB97M(2)": -25.1, "CCSD(T)": -25.6}, "spread_across_methods_in_powers_of_ten": 3.4, "in_ωB97M-V": {"set_by": "the products' parting", "ΔH_kJ_per_mol": 480, "log10_of_the_prefactor_of_exp(−ΔH/RT)_per_s": 18.5}}, "400 °C": {"log10_of_the_rate_per_s": {"ωB97M-V": -18.7, "PBE0-D3(BJ)": -16.2, "r²SCAN-D4": -16.1, "ωB97M(2)": -18.6, "CCSD(T)": -19.1}, "spread_across_methods_in_powers_of_ten": 2.9, "in_ωB97M-V": {"set_by": "the products' parting", "ΔH_kJ_per_mol": 479, "log10_of_the_prefactor_of_exp(−ΔH/RT)_per_s": 18.5}}}, "species": [{"species": "AlMe(OMe)2", "name": "dimethoxo(methyl)aluminium", "formula": "C3H9AlO2", "spin": "singlet", "starts_relaxed": {"by the learned potential": 32, "by DFT, until clearly higher": 2}, "in_PBE0-D3(BJ)": {"bonds_to_the_centre": [{"ligand": "Me", "count": 1, "distances_Å": {"Al–C": 1.937}, "bond_order": 0.83, "relaxed_force_constant_N_per_m": 244, "ligand's_intrinsic_charge_e": -0.37}, {"ligand": "OMe", "count": 2, "distances_Å": {"Al–O": 1.69}, "bond_order": 0.78, "relaxed_force_constant_N_per_m": 388, "ligand's_intrinsic_charge_e": -0.51}], "angles_degrees": {"C–Al–O": [120, 123], "O–Al–O": [117]}, "centre's_charge_e": {"intrinsic": 1.38, "Bader": 2.43}, "dipole_moment_D": 1.06, "highest_filled_level_eV": -7.76, "orbital_gap_eV": 7.29, "zero_point_energy_kJ_per_mol": 314.7, "entropy_at_298_K_J_per_mol_K": 416, "strongest_harmonic_infrared_bands_[cm⁻¹,km/mol]": [[803, 141], [1176, 246], [1225, 289], [1232, 158], [3074, 121]], "atoms_Å": "Al 0.000 0.000 0.000; C 1.476 -0.135 1.246; H 2.382 0.331 0.850; H 1.244 0.372 2.186; H 1.704 -1.176 1.480; C 0.074 2.741 -0.741; O -0.433 1.441 -0.770; H 0.370 3.054 -1.747; H -0.690 3.439 -0.385; H 0.949 2.841 -0.088; C -2.039 -1.552 -1.195; O -0.933 -1.355 -0.362; H -2.887 -1.924 -0.612; H -2.350 -0.633 -1.702; H -1.805 -2.301 -1.959"}}, {"species": "AlMe(OMe)", "name": "methoxo(methyl)aluminium", "formula": "C2H6AlO", "spin": "doublet", "⟨S²⟩_in_ωB97M-V": 0.752, "starts_relaxed": {"by the learned potential": 24, "by DFT, until clearly higher": 1}, "in_PBE0-D3(BJ)": {"bonds_to_the_centre": [{"ligand": "Me", "count": 1, "distances_Å": {"Al–C": 1.966}, "bond_order": 0.88, "relaxed_force_constant_N_per_m": 203, "ligand's_intrinsic_charge_e": -0.35}, {"ligand": "OMe", "count": 1, "distances_Å": {"Al–O": 1.695}, "bond_order": 0.86, "relaxed_force_constant_N_per_m": 373, "ligand's_intrinsic_charge_e": -0.49}], "angles_degrees": {"C–Al–O": [116]}, "centre's_charge_e": {"intrinsic": 0.84, "Bader": 1.56}, "centre's_intrinsic_spin_population": 0.79, "dipole_moment_D": 0.39, "highest_filled_level_eV": -5.29, "orbital_gap_eV": 3.25, "zero_point_energy_kJ_per_mol": 201.5, "entropy_at_298_K_J_per_mol_K": 345, "strongest_harmonic_infrared_bands_[cm⁻¹,km/mol]": [[725, 71], [1178, 104], [1221, 232], [3004, 107], [3067, 42]], "atoms_Å": "Al 0.000 0.000 0.000; C 1.626 -0.164 -1.092; H 2.306 0.658 -0.858; H 2.133 -1.112 -0.891; H 1.388 -0.139 -2.158; C -0.877 1.803 2.071; O -0.011 1.281 1.109; H -1.815 1.240 2.142; H -0.399 1.789 3.055; H -1.123 2.842 1.833"}}, {"species": "OMe", "name": "methoxyl radical", "formula": "CH3O", "smiles": "C[O]", "spin": "doublet", "⟨S²⟩_in_ωB97M-V": 0.754}], "run_times": ["search over shapes, conformers and spins, with the learned potential OrbMol-v2, 3 runs (5 to 15 atoms): 16 to 89 s each on 4 vCPUs (AMD EPYC, Intel Xeon).", "PBE0-D3(BJ) relaxations and vibrations, in the DFT code, 3 runs (5 to 15 atoms): 26 to 133 s each on 4 vCPUs (AMD EPYC).", "single points in four functionals, with PBE0's charges and bond orders, in the DFT code, 3 runs (5 to 15 atoms): 17 to 74 s each on 4 vCPUs (AMD EPYC).", "CCSD(T) in a triple-zeta basis, and MP2 in a quadruple-zeta one, in the DFT code (15 atoms): 62 s on 16 vCPUs (AMD EPYC).", "CCSD(T) in a triple-zeta basis, and MP2 in a quadruple-zeta one, in the DFT code (10 atoms): 57 s on 8 vCPUs (AMD EPYC).", "CCSD(T) in a triple-zeta basis, and MP2 in a quadruple-zeta one, in the DFT code (5 atoms): 16 s on 4 vCPUs (AMD EPYC).", "PBE0-D3(BJ) single points of the two unrelaxed fragments, in the DFT code (10 atoms): 8 s on 4 vCPUs (AMD EPYC)."]}